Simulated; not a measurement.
{"formula": "Sc2Hf3Al", "space_group": "Cmmm", "property": "relaxed structure and formation energy", "method": {"name": "r²SCAN", "program": "dft", "known_error": "On alloys and other crystals with few anions or none in our tests, it missed measured formation enthalpies by 0.05 eV per atom and volumes by 1.5% on average. Its competing phases and elements may have used any of our builds. Put on one zero, their energies agreed within 0.13 meV per atom in nine of ten, but about one magnetic run in fifty ended in another state."}, "notes": ["A learned potential took the relaxation's first steps, and DFT finished it. No distortion of lower symmetry was looked for, except any that an order of spins or orbitals brings, so the crystal may be unstable against one.", "The values with spin–orbit coupling rest on a further run, with no atom moved. All the others leave it out.", "The hull is built from a list of measured and predicted phases of these elements, in the same method. Most of those were relaxed by a learned potential and then loosely by DFT, which in a few left the potential's cell as it was.", "In our tests the cohesive energies of 22 transition metals missed by 0.4 eV per atom on average, and a compound carries its elements' errors in proportion.", "The states at the Fermi level are averaged over about 0.1 eV.", "A label such as Hf1 counts that element's sites, in the structure's order.", "The formation energy is relative to hcp Sc (ferromagnetic in r²SCAN, unlike the real metal; the moments lower that metal by about 40 meV per Sc atom), hcp Hf and fcc Al.", "Our list of phases has no other structure of this formula, so none was compared."], "values": {"formation_energy_eV_per_atom": -0.089, "energy_above_hull_meV_per_atom": 101, "cohesive_energy_eV_per_atom": 5.21, "band_gap_eV": 0.0, "states_at_fermi_level_per_eV_per_atom": 1.02, "unenhanced_sommerfeld_coefficient_mJ_per_K2_per_mol_of_atoms": 2.41, "density_g_per_cm3": 8.45, "volume_Å3_per_atom": 21.36, "magnetic_order": "none", "formation_energy_with_spin_orbit_eV_per_atom": -0.09, "band_gap_with_spin_orbit_eV": 0.0, "states_at_fermi_level_with_spin_orbit_per_eV_per_atom": 1.01, "dimensions_of_bonding": 3, "is_polar": false, "nearest_neighbours_Å": {"Sc–Al": 3.05, "Sc–Hf": 3.07, "Hf–Hf": 3.09}, "neighbours": {"Sc": "2 Al at 3.05 Å, 8 Hf (2 at 3.07, 4 at 3.12 and 2 at 3.18 Å) and 2 Sc at 3.21 Å [cuboctahedron]", "Hf1": "4 Sc at 3.07 Å, 4 Hf at 3.09 Å and 4 Al at 3.12 Å [cuboctahedron]", "Hf2": "4 Hf (2 at 3.09 and 2 at 3.13 Å), 2 Al at 3.10 Å and 6 Sc (4 at 3.12 and 2 at 3.18 Å) [cuboctahedron]", "Al": "4 Sc at 3.05 Å and 8 Hf (4 at 3.10 and 4 at 3.12 Å) [cuboctahedron]"}, "lowest_mixture_of_other_formulas": [{"formula": "ScHf15", "space_group": "P-6m2", "share_of_atoms": 0.441, "formation_energy_eV_per_atom": -0.004, "structure_is_by_analogy": true}, {"formula": "Sc3Al", "space_group": "P6_3/mmc", "share_of_atoms": 0.408, "formation_energy_eV_per_atom": -0.295, "structure_is_from": "the Materials Project"}, {"formula": "Hf4Al3", "space_group": "P6/mmm", "share_of_atoms": 0.151, "formation_energy_eV_per_atom": -0.446, "structure_is_from": "the Materials Project"}], "energy_above_that_mixture_meV_per_atom": 101}, "structure": {"cell": {"a": 4.397, "b": 13.16, "c": 4.43}, "sites": [["Sc", "4i", 0, 0.3389, 0], ["Hf", "2c", 0.5, 0, 0.5], ["Hf", "4j", 0, 0.1652, 0.5], ["Al", "2a", 0, 0, 0]], "relaxed_in": "r²SCAN", "before_relaxation": {"source": "a calculated one from the Alexandria database", "space_group": "Cmmm", "cell": {"a": 4.396, "b": 13.139, "c": 4.446}, "sites": [["Sc", "4i", 0, 0.3384, 0], ["Hf", "2c", 0.5, 0, 0.5], ["Hf", "4j", 0, 0.165, 0.5], ["Al", "2a", 0, 0, 0]]}}, "notes_on_the_results": {"notes": ["No lower state came from starting with parallel or opposed spins."]}, "run_times": {"relaxation_and_ground_state": ["The learned potential PET-MAD, first guess at the structure, which DFT may not use (6 atoms): 10 s on 4 vCPUs (Intel Xeon).", "r²SCAN single point, 18 runs: from 6 s (6 atoms, 240 k-points, light settings) to 35 s (12 atoms, 135 k-points, spin-polarised, light settings) on 4 vCPUs (AMD EPYC), summing to 5.0 min.", "r²SCAN relaxation (6 atoms, 288 k-points, 6 steps): 18 s on 4 vCPUs (AMD EPYC).", "r²SCAN single point with band energies (6 atoms, 324 k-points, bands at 286 k-points): 11 s on 16 vCPUs (AMD EPYC).", "r²SCAN single point with density of states (6 atoms, 300 k-points, 2,400-point k-mesh for the density of states): 10 s on 16 vCPUs (AMD EPYC).", "r²SCAN+SOC single point with density of states (6 atoms, 300 k-points, 2,400-point k-mesh for the density of states): 28 s on 16 vCPUs (AMD EPYC).", "Together these used 35 vCPU-minutes."]}}